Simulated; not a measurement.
{"formula": "NiZr2S4", "space_group": "Cm", "property": "lattice thermal conductivity", "of": {"temperature_K": 600}, "method": {"name": "the phonons' Boltzmann equation with three-phonon, four-phonon and isotope scattering, and wave-like tunnelling between branches, on forces from r²SCAN", "program": "The DFT code, phono3py 4.13 and FourPhonon 1.3, with our own scripts for the force constants", "known_error": "In our test of r²SCAN near 300 K on 44 crystals that are bonded in three dimensions, it lay typically 13% above single crystals' measured values and 50% above polycrystals', and one in ten was off by a factor of 2."}, "notes": ["The crystal is taken as perfectly ordered, and any mixing of its elements on one kind of site, as in a solid solution, would usually lower the conductivity, and greatly if their masses differ widely.", "The conductivity is a mean over directions, for the perfect lattice as it is at 0 K, whether or not that survives to this temperature.", "The force constants were fitted to the forces in 206 randomly displaced supercells, without the long-range forces of Born charges, for which the crystal's gap in r²SCAN is too narrow.", "The strongest bonds set the cubic forces' share, which says little of a loosely held atom.", "The carriers' medians are weighted by the heat that each mode carries, and that of the free path needn't be the product of the other two. These medians follow whichever modes still carry the heat, so more scattering can raise them.", "Branches are counted from the lowest at each wavevector.", "The phonons' mesh has 1,530 wavevectors, and a listed mode's share of the heat is that of all its equivalent wavevectors together. The modes nearest Γ also stand for the longer waves that the mesh misses, so their shares, and those of the lowest frequencies, depend on the mesh.", "Tunnelling between branches is in the conductivity, and is left out of the shares of the heat and of the medians.", "An element's sites are numbered in the order in which the structure lists them.", "Wavevectors q are in the reciprocal axes of the conventional cell."], "caution": "The crystal's structure or ground state is in some doubt; see the notes after the results.", "structure": {"cell": {"a": 13.239, "b": 3.687, "c": 6.316, "beta": 118.49}, "sites": [["Ni", "2a", 0, 0, 0], ["Zr", "2a", 0.1767, 0, 0.8499], ["Zr", "2a", 0.6725, 0, 0.3342], ["S", "2a", 0.0494, 0, 0.3883], ["S", "2a", 0.3019, 0, 0.3035], ["S", "2a", 0.5443, 0, 0.8753], ["S", "2a", 0.8029, 0, 0.807]], "relaxed_in": "r²SCAN", "starting_structure": "a calculated one from the Materials Project"}, "values": {"conductivity_W_per_m_K": 4.7, "conductivity_by_axis_W_per_m_K": {"a": 3.6, "b": 6.0, "c": 4.8}, "principal_conductivities_W_per_m_K": [3.2, 4.8, 6.0], "isotopically_pure_conductivity_W_per_m_K": 4.7, "conductivity_in_100_nm_grains_W_per_m_K": 2.9, "conductivity_by_axis_within_one_100_nm_grain_W_per_m_K": {"a": 2.1, "b": 4.0, "c": 3.1}, "frequency_below_which_heat_is_carried_in_100_nm_grains_cm-1": {"50%": 66, "90%": 125}, "percent_of_heat_by_the_lowest_three_branches_in_100_nm_grains": 84, "lattice_thermal_diffusivity_mm2_per_s": 2.2, "isochoric_heat_capacity_MJ_per_m3_K": 2.08, "heat_carriers": {"median_free_path_nm": 47, "median_speed_km_per_s": 3.0, "median_lifetime_ps": 14, "percent_of_heat_capacity_that_carries_half_the_heat": 0.75}, "frequency_below_which_heat_is_carried_cm-1": {"50%": 52, "90%": 109}, "percent_of_heat_by_frequency_cm-1": {"0 to 20": 9, "20 to 40": 25, "40 to 60": 24, "60 to 80": 22, "80 to 100": 9, "100 to 120": 4, "120 to 140": 3, "over 140": 4}, "percent_of_heat_by_branch": {"1": 35, "2": 28, "3": 27, "4": 4, "5": 2, "6": 1, "7 to 21": 3}, "modes_that_carry_the_most_heat": [{"branch": 1, "at": "q = (0, 1/17, 0)", "equivalent_wavevectors": 2, "frequency_cm-1": 14, "speed_km_per_s": 2.6, "lifetime_ps": 250, "percent_of_heat": 2.6}, {"branch": 3, "at": "q = (1/5, 0, −1/9)", "equivalent_wavevectors": 2, "frequency_cm-1": 35, "speed_km_per_s": 5.6, "lifetime_ps": 44, "percent_of_heat": 2.4}, {"branch": 3, "at": "q = (1/5, 1/17, 0)", "equivalent_wavevectors": 4, "frequency_cm-1": 40, "speed_km_per_s": 5.1, "lifetime_ps": 32, "percent_of_heat": 2.3}, {"branch": 2, "at": "q = (1/5, 0, 0)", "equivalent_wavevectors": 2, "frequency_cm-1": 14, "speed_km_per_s": 2.6, "lifetime_ps": 180, "percent_of_heat": 1.8}, {"branch": 3, "at": "q = (0, 1/17, 0)", "equivalent_wavevectors": 2, "frequency_cm-1": 33, "speed_km_per_s": 6.1, "lifetime_ps": 32, "percent_of_heat": 1.8}, {"branch": 3, "at": "q = (0, 1/17, 1/9)", "equivalent_wavevectors": 4, "frequency_cm-1": 47, "speed_km_per_s": 5.5, "lifetime_ps": 19, "percent_of_heat": 1.6}, {"branch": 1, "at": "q = (1/5, 0, 0)", "equivalent_wavevectors": 2, "frequency_cm-1": 14, "speed_km_per_s": 2.5, "lifetime_ps": 160, "percent_of_heat": 1.5}, {"branch": 3, "at": "q = (1/5, 1/17, −1/9)", "equivalent_wavevectors": 4, "frequency_cm-1": 48, "speed_km_per_s": 5.6, "lifetime_ps": 16, "percent_of_heat": 1.4}], "heat_capacity_weighted_anharmonic_linewidth_percent_of_frequency": 2.9, "cubic_forces_at_classical_thermal_displacements_percent_of_harmonic": 25, "four_phonon_percent_of_heat_carrying_phonons_scattering": 8, "tunnelling_percent_of_conductivity": 3}, "ground_state": {"method": "r²SCAN", "program": "dft", "energy_above_hull_meV_per_atom": 0, "magnetic_order": "none"}, "notes_on_the_results": {"notes": ["The direction of the lowest principal value lies 2° from the normal to b and c.", "The conductivity would be 9% higher without four-phonon scattering, and unchanged in the relaxation-time approximation.", "Our own correction for the longest sound waves, which phono3py's mesh samples poorly, gives 12% of the conductivity.", "The grains' walls are taken to scatter every phonon. The conductivity in grains includes 0.13 W/(m K) of tunnelling, which was calculated again with the walls' scattering added to the modes' widths. The values by axis within one grain include tunnelling.", "By the fitted force constants, the lowest optical mode at Γ is 106 cm⁻¹, with 79% of its kinetic energy on Zr (42% on Zr1 and 37% on Zr2), 11% on S and 10% on Ni; and the lowest mode of the waves that double the cell, at the zone-boundary point q = (1, 0, 0), is 47 cm⁻¹, moving the atoms mostly along c, with 54% of its kinetic energy on Zr (28% on Zr2 and 26% on Zr1), 32% on S and 14% on Ni. A mode can be low because its atoms are heavy, so these shares needn't show which atom is held most loosely.", "A separate calculation of its harmonic spectrum, by frozen waves, found no imaginary mode at its own wavevectors.", "The remaining notes are on the crystal's structure and ground state.", "In r²SCAN, a gap as narrow as this crystal's is often half the real one, or less."]}, "run_times": {"this_property": ["Drawing of randomly displaced supercells: 1 s on 4 vCPUs (AMD EPYC).", "r²SCAN single point, 210 runs: from 6 s (21 atoms, 36 k-points) to 41 s (35 atoms, 60 k-points) on 16 vCPUs (AMD EPYC), summing to 57 min.", "phono3py and FourPhonon, phonon Boltzmann transport with three-phonon scattering and randomly sampled four-phonon processes, after a fit of force constants to given forces (7 atoms, 1,530 three-phonon q-points): 5.6 min on 16 vCPUs (AMD EPYC).", "Together these used 17 vCPU-hours."]}}